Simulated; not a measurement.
{"title": "Selective deposition: binding and first reactions of Ru(chd)(CO)₃ [tricarbonyl(1,3-cyclohexadiene)ruthenium] on bare Pt(111)", "notation": "A star marks what is bound to the surface. chd is 1,3-cyclohexadiene and CO is carbonyl.", "series": [{"series": "Selective deposition: Ru(chd)(CO)₃ [tricarbonyl(1,3-cyclohexadiene)ruthenium] on each surface", "what_changes": "the surface"}, {"series": "Selective deposition: each precursor on bare Pt(111)", "what_changes": "the precursor"}], "method": {"slab": "The slab was cut from the bulk crystal, with 4 atomic layers. The lowest 2 are held at the bulk's places. For this record DFT relaxed all but the 32 held atoms of the slab's 64 (Pt₆₄), in a periodic cell of 11.10 by 11.10 Å at 120° (1.07 nm²) that is 27.5 Å high.", "dft": "Plane-wave PAW DFT, with a cutoff of 570 eV (around which the plane waves fade out), a 3×3 mesh of k-points centred on Γ, Gaussian smearing of 0.2 eV and a dipole correction. Each gas is one molecule in a box, at the same cutoff. Structures were converged on r²SCAN+rVV10's own forces, to 0.03 eV/Å unless a doubt says otherwise, by our optimiser, in which a learned potential only chooses the next point. Each energy is then a single point with a search for lower electronic states, magnetic ones included. The values in optB88-vdW, rev-vdW-DF2 and RPBE are such single points on r²SCAN+rVV10's structures, and not those methods' own minima or saddles. RPBE has no dispersion term, so can put a state that dispersion binds, as it does a large adsorbed molecule, far too high.", "search_for_poses": "Poses of the whole molecule were proposed by the learned potential PET-MAD-S 1.6.0 and another learned potential, from 240 starts and by brief heating. DFT relaxed 7 of the lowest. The bound state is the lowest that stayed whole, of those and of the reactions' own starts, and a lower one may exist.", "search_for_reactions": "The sorts of reaction were chosen by rule, from the molecule's groups and the face's sites. Each was searched with the potential PET-MAD (PET-MAD-S 1.6, learned from r²SCAN without spin), with D3(BJ) added, from many docked starts at a few sites of each kind and from the lowest poses, by climbing from half-made bonds and by driving them. DFT followed the likeliest paths of the likeliest sorts, going by their tops and by how firmly their products are held. A product is its own path's, and a lower one may lie at another site. A saddle has a negative curvature in DFT, and was followed down on both sides. No barrier was searched for between the gas, the bound state and a path's own start. A lower path, or another reaction altogether, may exist.", "warnings": "The optimiser's points go through the program's interface for dynamics, which can warn of a trajectory's energy whenever the search jumps to an unrelated structure. A real change of electronic state at a given structure shows against its single point, and is then listed as a doubt.", "states": "All of these are r²SCAN+rVV10's, unless a key names another method. An atom's number is its place in the cell, and a bonded neighbour is any atom within about 1.3 times the sum of the covalent radii, which at a saddle can be a mere contact. Energies count from the surface before the step, with any arriving gas far away. An imaginary wavenumber is from DFT's curvature along a direction that the optimiser's model gave, so its size is a lower limit. Where a molecule has no bound empty level, its LUMO is a state of its box. A d band's centre is taken from 10 eV below the Fermi level to 5 eV above. The dipole is the whole cell's, and is positive where its positive end is on top. Lists of vibrations hold the other atoms still, and so can give a smaller imaginary one. Positions are those of the molecule and the atoms that hold it, with the vacuum along +z."}, "known_errors": ["This method's transition states missed our check against measurements: r²SCAN+rVV10 put 18 of 19, mostly of small molecules on silicon and metals, lower against the gas than experiments do, and was off by 0.38 eV on average (76% of their mean size, or 3.7 decades in a rate at 250 °C), and rev-vdW-DF2 by 0.30 eV (59%). A second check judged r²SCAN+rVV10's mean errors by pass marks that we fixed beforehand. Its measurements are mostly of small molecules, and its desorptions mostly of weakly bound ones, near 200 K. The 55 free-energy barriers to desorption from metals were 22% off, mostly too high, which passes, but is no better than guessing one value for all (rev-vdW-DF2 was 30% off, mostly too low, and misses). Without Au and Ag r²SCAN+rVV10's error is 32%, which would miss. The 31 on bare oxides and graphite were 18% off, which passes (rev-vdW-DF2 was 29% off, and misses). The 20 prefactors of desorption were 1.5 decades off, mostly too high, which only just passes, but is no better than guessing one value for all. The 16 free-energy barriers to a first reaction on metals were 26% off, mostly too low, which misses (rev-vdW-DF2 was 26% off, mostly too low, and misses). The 14 free-energy barriers to a layer's decomposition on metals were 51% off, mostly too high, which misses, and is no better than guessing one value for all (rev-vdW-DF2 was 50% off, and misses). The worst was four times too high, in a perfect layer that left its fragments no free site, and 3 more layers gave no value. The 10 chances that a precursor reacts at a collision were 4.2 decades off, too high in 8, which misses, and is no better than guessing one value for all (rev-vdW-DF2 was 4.0 decades off, too high in 8, and misses). About half of those references are our estimates from the dose that saturates a face, whereas the calculation is for its best site. The 12 chances that H₂ or CH₄ reacts at a collision with a metal were 1.6 decades off, too high in 12, which passes (rev-vdW-DF2 was 1.0 decades off, too high in 10, and passes). The 43 full layers' densities were 27% off, which misses. On metals the outcome was right for 42 of 43 molecules that react on heating, and 18 of 27 that leave whole, which misses. Another 5 of its slowest cases hadn't ended. No rate was checked for a precursor of Mo, Ru or Hf, on a native oxide, or for any precursor on a layer.", "In r²SCAN+rVV10, 39 bound states moved by 0.02 eV on average (1% of the binding), and by 0.2 eV at most. The tops of 34 fastest reactions moved by 0.11 eV (11% of the barrier): four were lower by 0.1 to 0.5 eV, and three were higher, the worst by 0.8 and 1.2 eV. Once a slower reaction's top fell by 0.5 eV, which made it the fastest. Both searches share their potentials and their rules for sites, so they can miss the same path.", "Outside the rates, energies are electronic ones, extrapolated to no smearing, with no zero-point, thermal or entropy terms and no spin–orbit coupling. They hold for this slab and coverage, and the slab's size wasn't varied for this case.", "The face is one ideal slab, without steps, defects or impurities other than any that its description names, and it carries one such molecule in each cell.", "These are calculated steps on ideal slabs, and no forecast of whether or where a film grows, even where the methods agree. A rule that we built on such steps called 22 of 50 published cases of selective deposition rightly (44%), where always saying “no selectivity” gets 25."], "doubts": ["Some of these results are doubtful; see the notes after them."], "binding": {"value": {"quantity": "adsorption energy, which is negative where it binds. With its sign turned it's the barrier to desorption, if none lies in the way of adsorption", "eV": {"r²SCAN+rVV10": -3.21, "optB88-vdW": -2.49, "rev-vdW-DF2": -2.51, "RPBE": -0.09}, "agreement": "The slab's 3 methods with dispersion agree on the sign, and span 0.72 eV, or 22% of r²SCAN+rVV10's value. RPBE, without dispersion, has the same sign as r²SCAN+rVV10."}, "relaxed_poses_above_the_lowest_in_r²SCAN+rVV10_eV": "0.00 (it reacted), 0.24 (it reacted), 0.41 (it reacted), 0.76, 0.95, 1.03, 1.10. These are the relaxations' own energies, before any search for a lower magnetic state.", "held_by": "3 bonds between its C and the face's Pt and 3 bonds between its Ru and the face's Pt", "shortest_distances_Å": {"its C to the face's Pt": 1.93, "its Ru to the face's Pt": 2.76}, "its_most_stretched_bond": "Ru–C, by 27%", "states": {"the surface alone": {"bonded_neighbours_Å": {"Pt58": "9 Pt at 2.78 to 2.79", "Pt62": "9 Pt at 2.78 to 2.79"}, "bader_charges_e": {"Pt58": -0.05, "Pt62": -0.05}, "work_function_eV": 5.82, "d_band_centres_from_the_fermi_level_eV": {"Pt58": -2.42, "Pt62": -2.42}, "dipole_e_Å": 0.0}, "the free molecule": {"bonded_neighbours_Å": {"Ru65": "C80 1.91, C82 1.91, C84 1.91, C69 2.20, C70 2.20, C68 2.22, C71 2.22", "C80": "O81 1.15, Ru65 1.91", "C82": "O83 1.15, Ru65 1.91"}, "bader_charges_e": {"Ru65": 0.85, "C80": 1.0, "C82": 0.99}, "homo_lumo_gap_eV": {"r²SCAN+rVV10": 4.2}}, "the bound molecule": {"bonded_neighbours_Å": {"Pt58": "C80 1.95, 9 Pt at 2.73 to 3.00, Ru65 2.76", "Pt62": "C82 1.93, 9 Pt at 2.75 to 3.00, Ru65 2.79", "Ru65": "C84 1.85, C80 2.10, C82 2.15, C70 2.16, C71 2.19, C69 2.27, Pt58 2.76, Pt62 2.79, Pt57 2.85", "C80": "O81 1.17, Pt58 1.95, Ru65 2.10", "C82": "O83 1.17, Pt62 1.93, Ru65 2.15"}, "bader_charges_e": {"Pt58": 0.01, "Pt62": 0.03, "Ru65": 0.77, "C80": 0.93, "C82": 0.95, "sum over the atoms from the gas": 0.23}, "work_function_eV": 4.57, "dipole_e_Å": 0.74}}, "vibrations": {"method": "r²SCAN+rVV10, harmonic, with imaginary wavenumbers written as negative", "moving_atoms": "C9H8O3Ru", "zero_point_energy_less_the_reactants_eV": -0.01, "wavenumbers_per_cm": [3171, 3157, 3144, 3020, 2991, 2946, 2937, 2821, 2052, 1868, 1847, 1470, 1457, 1445, 1424, 1377, 1343, 1320, 1293, 1223, 1188, 1145, 1132, 1081, 1068, 1018, 988, 980, 966, 914, 881, 873, 842, 753, 618, 591, 554, 540, 533, 518, 509, 473, 455, 430, 422, 406, 384, 347, 333, 267, 252, 243, 221, 150, 137, 124, 108, 96, 92, 70, 66, 54, 42]}, "positions_Å": "Pt57 5.55 6.32 13.17; Pt58 4.04 8.89 12.97; Pt62 7.03 8.88 12.99; Ru65 5.49 8.29 15.24; C66 3.68 6.04 16.29; C67 4.61 4.94 15.81; C68 5.87 5.49 15.15; C69 6.58 6.44 16.00; C70 5.87 7.13 17.02; C71 4.46 7.22 16.84; H72 3.02 5.66 17.08; H73 3.01 6.36 15.48; H74 4.95 4.35 16.67; H75 4.08 4.25 15.14; H76 6.55 4.67 14.88; H77 7.66 6.47 15.97; H78 6.40 7.66 17.80; H79 3.91 7.87 17.51; C80 3.55 8.99 14.86; O81 2.62 9.28 15.52; C82 7.52 8.86 14.86; O83 8.42 9.06 15.58; C84 5.58 9.82 16.27; O85 5.65 10.76 16.92"}, "reactions": [{"sort": "scission of its Ru–CO bond", "equation": "Ru(chd)(CO)₃ → Ru(chd)(CO)₂* + CO*", "outcome": "DFT joined no sound path from the reactants to the product. A proposed top converged to a saddle, which wasn't followed down, and is given as an approximate top. The products were searched for apart. The product has a lower form, which a learned potential found and DFT relaxed, and the way to it wasn't calculated. The reaction energy is that form's.", "doubts": ["Some of these results are doubtful; see the notes after them."], "values": [{"quantity": "barrier, from the bound molecule to the approximate top", "eV": {"r²SCAN+rVV10": 0.07, "optB88-vdW": 0.12, "rev-vdW-DF2": 0.12, "RPBE": 0.12}, "agreement": "The slab's 3 methods with dispersion span 0.05 eV, about a value near zero."}, {"quantity": "energy of the approximate top, from the reactants apart", "eV": {"r²SCAN+rVV10": -3.14, "optB88-vdW": -2.37, "rev-vdW-DF2": -2.39, "RPBE": 0.03}, "agreement": "The slab's 3 methods with dispersion agree on the sign, and span 0.77 eV, or 25% of r²SCAN+rVV10's value."}, {"quantity": "reaction energy with all the products on the surface, from the reactants apart", "eV": {"r²SCAN+rVV10": -4.3, "optB88-vdW": -3.57, "rev-vdW-DF2": -3.6, "RPBE": -1.42}, "agreement": "The slab's 3 methods with dispersion agree on the sign, and span 0.73 eV, or 17% of r²SCAN+rVV10's value. RPBE, without dispersion, has the same sign as r²SCAN+rVV10."}], "states": [{"state": "the approximate top", "lengths_Å": {"Ru65–C82": 2.58, "Ru65–Pt58": 2.68, "C82–Pt62": 1.86}, "bonded_neighbours_Å": {"Pt58": "C80 2.00, Ru65 2.68, 9 Pt at 2.71 to 3.03", "Pt62": "C82 1.86, 9 Pt at 2.78 to 2.99, Ru65 2.83", "Ru65": "C84 1.84, C80 2.00, C71 2.17, C70 2.17, C69 2.28, Pt58 2.68, Pt57 2.81, Pt62 2.83", "C82": "O83 1.15, Pt62 1.86"}, "bader_charges_e": {"Pt58": -0.01, "Pt62": 0.07, "Ru65": 0.75, "C82": 1.04}, "work_function_eV": 4.58, "dipole_e_Å": 0.73}, {"state": "the settled product", "bonded_neighbours_Å": {"Pt57": "C82 2.00, 9 Pt at 2.79 to 2.93", "Ru65": "C80 1.99, C84 2.00, C70 2.14, C69 2.18, C71 2.26, C68 2.32, Pt53 2.58, Pt58 2.69, Pt54 2.81", "C82": "O83 1.17, Pt61 1.99, Pt57 2.00"}, "bader_charges_e": {"Pt57": 0.03, "Ru65": 0.73, "C82": 0.96}, "work_function_eV": 4.79, "dipole_e_Å": 0.6}], "vibrations_at_its_top": {"method": "r²SCAN+rVV10, harmonic, with imaginary wavenumbers written as negative", "moving_atoms": "C9H8O3Ru", "zero_point_energy_less_the_reactants_eV": -0.03, "wavenumbers_per_cm": [3169, 3153, 3145, 3022, 2992, 2950, 2936, 2829, 2036, 1988, 1838, 1473, 1457, 1445, 1424, 1377, 1345, 1320, 1293, 1224, 1189, 1143, 1129, 1082, 1066, 1017, 989, 979, 961, 909, 880, 866, 839, 753, 612, 593, 553, 542, 537, 515, 510, 470, 447, 445, 434, 410, 384, 339, 265, 260, 241, 220, 155, 143, 123, 107, 106, 94, 71, 67, 55, 48, -150]}, "positions_Å": {"the approximate top": "Pt57 5.53 6.30 13.17; Pt58 3.99 8.90 12.97; Pt62 6.98 8.85 13.01; Ru65 5.31 8.23 15.21; C66 3.66 5.94 16.32; C67 4.64 4.88 15.82; C68 5.86 5.48 15.15; C69 6.53 6.48 15.99; C70 5.81 7.14 17.01; C71 4.39 7.16 16.85; H72 3.03 5.53 17.12; H73 2.97 6.23 15.51; H74 5.01 4.30 16.68; H75 4.13 4.17 15.16; H76 6.59 4.69 14.88; H77 7.61 6.57 15.94; H78 6.32 7.71 17.77; H79 3.82 7.79 17.52; C80 3.43 8.85 14.88; O81 2.44 9.07 15.47; C82 7.71 9.03 14.71; O83 8.36 9.21 15.65; C84 5.48 9.79 16.16; O85 5.59 10.76 16.75", "the settled product": "Pt54 1.36 8.87 12.98; Pt57 5.54 6.46 12.98; Pt58 4.25 8.96 12.96; Pt61 8.33 6.47 12.96; Pt62 6.99 8.95 12.77; Ru65 2.97 7.70 14.96; C66 1.71 7.75 17.87; C67 0.93 6.67 17.10; C68 1.78 6.03 16.05; C69 3.17 5.90 16.17; C70 3.87 7.00 16.78; C71 3.02 8.06 17.20; H72 1.94 7.41 18.88; H73 1.12 8.66 17.97; H74 0.57 5.88 17.78; H75 0.03 7.09 16.64; H76 1.28 5.33 15.38; H77 3.72 5.11 15.67; H78 4.95 7.03 16.81; H79 3.50 8.99 17.48; C80 1.38 8.90 14.99; O81 0.66 9.46 15.73; C82 6.95 6.31 14.39; O83 6.96 6.24 15.56; C84 4.31 9.18 14.97; O85 4.96 9.86 15.68"}, "notes_on_the_results": {"doubts": ["Its saddle is DFT's version of a proposed path's top, and wasn't joined to the reactants and the product, so a higher one may lie on the way.", "The program warned of the electronic state or energy of the surface before the step (unconfirmed nonmagnetic state).", "The program warned of the electronic state or energy of the path's start (unconfirmed nonmagnetic state).", "The program warned of the electronic state or energy of the path's end (unconfirmed nonmagnetic state).", "The program warned of the electronic state or energy of the approximate top (unconfirmed nonmagnetic state).", "The program warned of the electronic state or energy of the settled product (unconfirmed nonmagnetic state)."]}}, {"sort": "scission of one of its C–H bonds", "equation": "Ru(chd)(CO)₃ → C₉H₇O₃Ru* + H*, by C–H scission", "reacting_bonds": {"where_the_path's_search_began": "at a C bonded to two C, one H and one Ru, with the molecule's H brought to a Pt atom bonded to nine Pt, and its C to a Pt atom bonded to nine Pt", "bonds_to_break": ["C68–H76"], "pairs_that_the_search_drew_together": ["H76–Pt60", "C68–Pt57"]}, "outcome": "One saddle was found on the path. The product has a lower form, which a learned potential found and DFT relaxed, and the way to it wasn't calculated. The reaction energy is that form's.", "doubts": ["Some of these results are doubtful; see the notes after them."], "values": [{"quantity": "barrier, from the bound molecule to the highest saddle", "eV": {"r²SCAN+rVV10": 0.62, "optB88-vdW": 0.68, "rev-vdW-DF2": 0.62, "RPBE": 0.65}, "agreement": "The slab's 3 methods with dispersion span 0.06 eV, or 10% of r²SCAN+rVV10's value."}, {"quantity": "energy of the highest saddle, from the reactants apart", "eV": {"r²SCAN+rVV10": -2.59, "optB88-vdW": -1.81, "rev-vdW-DF2": -1.89, "RPBE": 0.56}, "agreement": "The slab's 3 methods with dispersion agree on the sign, and span 0.78 eV, or 30% of r²SCAN+rVV10's value. RPBE, without dispersion, has the opposite sign to r²SCAN+rVV10."}, {"quantity": "reaction energy with all the products on the surface, from the reactants apart", "eV": {"r²SCAN+rVV10": -3.61, "optB88-vdW": -2.71, "rev-vdW-DF2": -2.8, "RPBE": -0.32}, "agreement": "The slab's 3 methods with dispersion agree on the sign, and span 0.90 eV, or 25% of r²SCAN+rVV10's value. RPBE, without dispersion, has the same sign as r²SCAN+rVV10."}], "states": [{"state": "the saddle", "is": "a saddle", "energy_eV": -2.59, "lengths_Å": {"C68–H76": 1.65, "H76–Pt60": 1.62, "C68–Pt57": 2.01}, "imaginary_wavenumber_per_cm": 766, "bonded_neighbours_Å": {"Pt57": "C68 2.01, 9 Pt at 2.74 to 2.97, Ru65 2.96", "Pt60": "H76 1.62, 9 Pt at 2.70 to 2.88", "C68": "C69 1.44, C67 1.52, Pt57 2.01", "H76": "Pt60 1.62"}, "bader_charges_e": {"Pt57": 0.03, "Pt60": -0.02, "C68": -0.15, "H76": 0.02, "sum over the atoms from the gas": 0.15}, "work_function_eV": 4.61, "dipole_e_Å": 0.71, "other_bonds_since_the_reactants": "Pt57–Ru65, Pt58–Ru65, Pt58–C80, Pt62–Ru65 and Pt62–C82 formed"}, {"state": "the settled product", "bonded_neighbours_Å": {"Pt57": "C68 1.99, 9 Pt at 2.68 to 2.96", "Pt60": "H76 1.85, 9 Pt at 2.68 to 2.84", "C68": "C69 1.41, C67 1.51, Pt57 1.99, Ru65 2.27", "H76": "Pt59 1.85, Pt60 1.85, Pt64 1.85"}, "bader_charges_e": {"Pt57": 0.09, "Pt60": -0.02, "C68": -0.18, "H76": -0.06}, "work_function_eV": 4.64, "dipole_e_Å": 0.69}], "notes_on_the_results": {"doubts": ["In its product's settled form a further bond (Ru–C) is 51% longer than in the gas, and so has all but parted.", "The program warned of the electronic state or energy of the surface before the step (unconfirmed nonmagnetic state).", "The program warned of the electronic state or energy of the path's start (unconfirmed nonmagnetic state).", "The program warned of the electronic state or energy of the saddle (unconfirmed nonmagnetic state).", "The program warned of the electronic state or energy of the path's end (unconfirmed nonmagnetic state).", "The program warned of the electronic state or energy of the settled product (unconfirmed nonmagnetic state)."]}}], "other_sorts_that_were_searched": [{"sort": "a reaction in which its Ru–C bond parts", "equation": "Ru(chd)(CO)₃ → RuC₉H₈O₃*, with new covalent bonds", "outcome": "DFT followed it, but its top, its product or its rate was unsound, so its values are left out. As calculated it wasn't clearly faster than those that are given, though it might be."}, {"sort": "scission of its Ru–chd bond", "equation": "Ru(chd)(CO)₃ → Ru(CO)₃* + chd*", "outcome": "The potential ranked it behind those above, so DFT didn't follow it."}], "rates": {"about": "Rates are by transition-state theory, from each named method's energies on r²SCAN+rVV10's structures, with a value for each temperature. The spread is the range of the methods' logarithms. rev-vdW-DF2 and optB88-vdW are close kin, so their agreement shows little. Gases are ideal, with their translation, rigid rotation, symmetry number and spin. Calculated vibrations are r²SCAN+rVV10's harmonic ones, of the whole molecule and of the surface's light atoms that it engages. A small imaginary one counts as real, and any under 50 cm⁻¹ is raised to that. Estimated vibrations come from a rule of ours, which turns a gas's rigid motions into soft vibrations and is fitted to calculated ones, so their prefactors are only typical ones. On 919 calculated states, most of them outside that fit, it misses the free energy's thermal part by 12% on average (about 13-fold in a rate at 280 °C), and by far more with bulky ligands, so it's shifted to match a like calculated state where there is one. Every site is taken to cover 0.2 nm², to match the calculated one, to ignore its neighbours and to trap each molecule that strikes it while it's empty. Desorption follows from that by detailed balance. “At once” marks a constant over kT/h, about 10¹³ s⁻¹, where this theory fails and no spread is given. A reaction's rate is how fast an unreacted site is converted for good, if that were its only reaction. A product can fall back until its by-product leaves, or until a further step uses it up, which is assumed to take a second. Only the time that a site spends unreacted is counted, so a rate can exceed that step's. An H atom that splits off an arriving molecule on a metal is assumed not to return. The rate includes the wait for a molecule, so it can't exceed the collisions, and methods that all reach that limit may still differ on the barrier. Tunnelling, other conformers and a weakly bound molecule's free gliding are left out, so the spread isn't the whole error. These are single steps on an ideal face, and not rates of growth.", "celsius": [150, 250, 350, 450], "gas_pressure_Pa": 10, "log10_collisions_with_a_site_per_second": [4.2, 4.2, 4.1, 4.1], "the_whole_molecule": {"vibrations": "calculated", "entropy_of_adsorption_J_per_mol_K_at_250_C_and_1_bar": -233, "desorption": {"log10_prefactor_per_second_at_250_C": 20.1, "arrhenius_activation_energy_eV_at_250_C": {"r²SCAN+rVV10": 3.16, "rev-vdW-DF2": 2.46, "optB88-vdW": 2.44}, "log10_rate_constant_per_second": {"r²SCAN+rVV10": [-17.5, -10.3, -5.5, -2.0], "rev-vdW-DF2": [-9.2, -3.6, 0.2, 2.9], "optB88-vdW": [-9.0, -3.4, 0.3, 3.0], "spread": [8.5, 6.9, 5.8, 5.0]}}, "log10_share_of_sites_taken_if_it_did_not_react": {"r²SCAN+rVV10": [0.0, 0.0, 0.0, 0.0], "rev-vdW-DF2": [0.0, 0.0, 0.0, 0.0], "optB88-vdW": [0.0, 0.0, 0.0, 0.0], "spread": [0.0, 0.0, 0.0, 0.0]}}, "reactions": [{"equation": "Ru(chd)(CO)₃ → Ru(chd)(CO)₂* + CO*", "note": "An approximate top stands in for its transition state, so its rate is rough.", "vibrations": "calculated", "over_its_transition_state_from_the_bound_molecule": {"log10_prefactor_per_second_at_250_C": 12.9, "arrhenius_activation_energy_eV_at_250_C": {"r²SCAN+rVV10": 0.07, "rev-vdW-DF2": 0.12, "optB88-vdW": 0.12}, "log10_rate_constant_per_second": {"r²SCAN+rVV10": [12.0, 12.2, 12.3, 12.4], "rev-vdW-DF2": [11.4, 11.7, 11.9, 12.0], "optB88-vdW": [11.4, 11.7, 11.9, 12.0], "spread": [0.6, 0.5, 0.4, 0.4]}}, "log10_reverse_rate_constant_per_second": {"r²SCAN+rVV10": [-1.0, 1.6, 3.4, 4.6], "rev-vdW-DF2": [-1.5, 1.2, 3.0, 4.3], "optB88-vdW": [-1.4, 1.3, 3.1, 4.4], "spread": [0.5, 0.4, 0.4, 0.3]}, "log10_chance_that_a_colliding_molecule_reacts_before_it_leaves": {"r²SCAN+rVV10": [0.0, 0.0, 0.0, 0.0], "rev-vdW-DF2": [0.0, 0.0, 0.0, 0.0], "optB88-vdW": [0.0, 0.0, 0.0, 0.0], "spread": [0.0, 0.0, 0.0, 0.0]}, "log10_rate_per_site_per_second_if_it_were_the_only_reaction": {"r²SCAN+rVV10": [4.2, 4.2, 4.1, 4.1], "rev-vdW-DF2": [4.2, 4.2, 4.1, 4.1], "optB88-vdW": [4.2, 4.2, 4.1, 4.1], "spread": [0.0, 0.0, 0.0, 0.0]}}, {"equation": "Ru(chd)(CO)₃ → C₉H₇O₃Ru* + H*, by C–H scission", "note": "By r²SCAN+rVV10 at 350 °C its H could return within a second, so its rate holds only if that H is carried off.", "vibrations": "calculated and estimated", "over_its_transition_state_from_the_bound_molecule": {"log10_prefactor_per_second_at_250_C": 13.0, "arrhenius_activation_energy_eV_at_250_C": {"r²SCAN+rVV10": 0.6, "rev-vdW-DF2": 0.6, "optB88-vdW": 0.66}, "log10_rate_constant_per_second": {"r²SCAN+rVV10": [5.9, 7.3, 8.2, 8.9], "rev-vdW-DF2": [5.9, 7.3, 8.2, 8.9], "optB88-vdW": [5.2, 6.7, 7.7, 8.5], "spread": [0.7, 0.6, 0.5, 0.4]}}, "log10_reverse_rate_constant_per_second": {"r²SCAN+rVV10": [0.6, 2.9, 4.5, 5.7], "rev-vdW-DF2": [2.0, 4.1, 5.5, 6.5], "optB88-vdW": [2.1, 4.2, 5.5, 6.5], "spread": [1.5, 1.3, 1.0, 0.8]}, "log10_chance_that_a_colliding_molecule_reacts_before_it_leaves": {"r²SCAN+rVV10": [0.0, 0.0, 0.0, 0.0], "rev-vdW-DF2": [0.0, 0.0, 0.0, 0.0], "optB88-vdW": [0.0, 0.0, 0.0, 0.0], "spread": [0.0, 0.0, 0.0, 0.0]}, "log10_rate_per_site_per_second_if_it_were_the_only_reaction": {"r²SCAN+rVV10": [4.2, 4.2, 4.1, 4.1], "rev-vdW-DF2": [4.2, 4.2, 4.1, 4.1], "optB88-vdW": [4.2, 4.1, 4.1, 4.1], "spread": [0.0, 0.1, 0.0, 0.0]}}]}, "notes_on_the_results": {"doubts": ["The bound molecule has a bond far longer than in the gas (Ru–C, by 27%), so it's only loosely called whole.", "The program warned of the electronic state or energy of the surface alone (unconfirmed nonmagnetic state).", "The program warned of the electronic state or energy of the bound molecule (unconfirmed nonmagnetic state)."]}, "run_times": ["placing of the adsorbate's starts, by geometry alone: 4 s on 4 vCPUs (Intel Xeon).", "relaxations with a learned potential, and not DFT, 2 runs (85 atoms): 2 to 34 s each on one shared H100.", "anneals by molecular dynamics, and relaxations with a learned potential, and not DFT, 4 runs (85 atoms): 31 to 62 s each on one shared H100.", "search for poses with the learned potential PET-MAD-S 1.6.0 and D3 (85 atoms): 761 s on 16 vCPUs (AMD EPYC).", "r²SCAN+rVV10 relaxation, with the learned potential PET-MAD choosing the steps, 11 runs (64 to 85 atoms): 112 to 1,009 s each on 16 vCPUs (AMD EPYC, Intel Xeon).", "r²SCAN+rVV10 single point, with a search for lower electronic states, 15 runs (64 to 85 atoms): 1,765 to 8,909 s each on 16 vCPUs (AMD EPYC, Intel Xeon).", "r²SCAN+rVV10 relaxation of a molecule in the DFT code, with the learned potential PET-MAD choosing the steps (21 atoms): 43 s on 8 vCPUs (AMD EPYC).", "r²SCAN+rVV10 single point of a molecule in the DFT code, with a search for lower electronic states (21 atoms): 38 s on 8 vCPUs (AMD EPYC).", "search for the step's paths with the learned potential PET-MAD and D3(BJ), 3 runs (85 atoms): 2,133 to 5,279 s each on 32 vCPUs (AMD EPYC).", "r²SCAN+rVV10 search for saddles and their ends in the DFT code, with the learned potential PET-MAD choosing the steps, 2 runs (85 atoms): 13,010 to 15,043 s each on 32 vCPUs (Intel Xeon).", "r²SCAN+rVV10 search near a path's top in the DFT code, with the learned potential PET-MAD choosing the steps (85 atoms): 1,927 s on 16 vCPUs (AMD EPYC).", "rev-vdW-DF2 single point, with a search for lower electronic states, 7 runs (64 to 85 atoms): 295 to 1,449 s each on 16 vCPUs (AMD EPYC, Intel Xeon).", "optB88-vdW single point, with a search for lower electronic states, 7 runs (64 to 85 atoms): 292 to 1,393 s each on 16 vCPUs (AMD EPYC, Intel Xeon).", "RPBE single point, with a search for lower electronic states, 7 runs (64 to 85 atoms): 306 to 2,375 s each on 16 vCPUs (AMD EPYC, Intel Xeon).", "rev-vdW-DF2 single point of a molecule in the DFT code, with a search for lower electronic states (21 atoms): 139 s on 8 vCPUs (Intel Xeon).", "optB88-vdW single point of a molecule in the DFT code, with a search for lower electronic states (21 atoms): 134 s on 8 vCPUs (Intel Xeon).", "RPBE single point of a molecule in the DFT code, with a search for lower electronic states (21 atoms): 99 s on 8 vCPUs (Intel Xeon).", "rev-vdW-DF2 single points on 3 structures in the DFT code, with a search for lower electronic states, 2 runs (85 atoms): 1,318 to 5,054 s each on 16 vCPUs (AMD EPYC, Intel Xeon).", "optB88-vdW single points on 3 structures in the DFT code, with a search for lower electronic states, 2 runs (85 atoms): 1,827 to 2,307 s each on 16 vCPUs (AMD EPYC).", "RPBE single points on 3 structures in the DFT code, with a search for lower electronic states, 2 runs (85 atoms): 1,608 to 2,021 s each on 16 vCPUs (AMD EPYC, Intel Xeon).", "r²SCAN+rVV10 search for saddles and their ends in the DFT code, with the learned potential PET-MAD choosing the steps (85 atoms): 7,946 s on 16 vCPUs (AMD EPYC).", "r²SCAN+rVV10 force constants by finite differences in the DFT code, 20 runs (85 atoms): 1,224 to 6,149 s each on 16 vCPUs (AMD EPYC, Intel Xeon).", "r²SCAN+rVV10 force constants by finite differences in the DFT code (21 atoms): 4,196 s on 8 vCPUs (Intel Xeon)."]}